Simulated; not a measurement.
{"formula": "Sr3Fe2RuO9", "space_group": "P4/mmm", "property": "Bader charges", "method": {"name": "r²SCAN+U (U = 2.5 eV on Fe), with Bader's analysis of the density", "program": "our DFT code", "known_error": "In our tests on over 100 crystals, our DFT code's and VASP's mean charges of an element differed by 0.01 e in the median, and by about 0.3 e at most, in perchlorates, where our DFT code's match a calculation with all the electrons."}, "notes": ["Sites are numbered by element in the order of the structure's list, and are given only where an element's atoms differ by 0.05 e or more.", "A Bader charge is not an oxidation state: in a salt it's usually smaller, and in an alloy it also counts how the atoms share the space.", "Our own script averages the atoms' charges, and gives any maximum of the density on a bond between two like atoms of a non-metal or metalloid to those atoms.", "Electrons between the atoms, as in an electride, count as an atom's unless the density has a maximum there.", "The remaining notes are on the crystal's structure and ground state.", "r²SCAN+U can choose the wrong magnetic order, or give one to a crystal that really has none."], "caution": "The crystal's structure or ground state is in some doubt; see the notes after the results.", "structure": {"cell": {"a": 3.858, "c": 12.054}, "sites": [["Sr", "1a", 0, 0, 0], ["Sr", "2g", 0, 0, 0.3191], ["Fe", "2h", 0.5, 0.5, 0.1598], ["Ru", "1d", 0.5, 0.5, 0.5], ["O", "1c", 0.5, 0.5, 0], ["O", "2e", 0, 0.5, 0.5], ["O", "2h", 0.5, 0.5, 0.3403], ["O", "4i", 0, 0.5, 0.1692]], "relaxed_in": "r²SCAN+U (U = 2.5 eV on Fe)", "starting_structure": "a calculated one from the Materials Project"}, "values": {"mean_charges_e": {"Sr": 1.64, "Fe": 1.92, "Ru": 2.14, "O": -1.21}, "charges_of_unlike_sites_e": {"O1": -1.3, "O2": -1.1, "O3": -1.19, "O4": -1.26}, "mean_basin_volumes_Å3": {"Sr": 15.6, "Fe": 7.0, "Ru": 9.4, "O": 12.1}}, "ground_state": {"method": "r²SCAN+U", "program": "our DFT code", "energy_above_hull_meV_per_atom": 37, "magnetic_order": "antiferromagnetic"}, "notes_on_the_results": {"notes": ["The remaining notes are on the crystal's structure and ground state.", "Another structure of this formula, one from Alexandria in space group P-3m1, lies 17 meV per atom below the crystal.", "In its magnetic order, a distortion strains the crystal by up to 0.2% and shifts atoms by up to 0.02 Å, which is averaged out in the structure that is given.", "The crystal comes out as a metal with its U, which suits insulators: a U favours moments, and an order of charges or orbitals that would open a gap can be missed.", "The ground state leaves out spin–orbit coupling, which is strong on Ru, and can change or remove the moments, and with them the order and any gap."]}, "run_times": {"this_property": ["Our DFT code, r²SCAN+U single point with Bader charges (30 atoms, 576 k-points, spin-polarised): 4.0 min on 16 vCPUs (Intel Xeon)."]}}